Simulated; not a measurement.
{"formula": "CuScO2", "space_group": "P6_3/mmc", "property": "core-level binding energy in X-ray photoemission", "of": {"line": "Cu 2p3/2"}, "method": {"name": "HSE06 without the valence electrons' spin–orbit coupling, with a core electron taken out of one atom in a supercell of 72 atoms, and the valence electrons relaxed (ΔSCF)", "program": "dft", "known_error": "In our tests without moments, this calculation in HSE06 put 15 measured lines of elements past Ti too low by 0.4 to 2.8 eV, so only differences between one element's crystals should be set against measurements."}, "notes": ["The hole leaves the supercell charged. The DFT code adds 0.37 eV for its periodic images, with the electrons' permittivity of 4.9 to 5.8 that it gives in r²SCAN.", "Counted from the valence band's top, an energy tells as much of that top as of the atom's charge, and a spectrum that is counted from the Fermi level would lie higher.", "The energies are the calculation's own, with no measured line to set their scale. In the supercell, the DFT code's search for a lower state of the electrons was off. Satellites, vibrations and surfaces are left out.", "The remaining notes are on the crystal's structure and ground state.", "r²SCAN binds monovalent Cu in oxides too weakly against divalent Cu and the metal, by about 0.1 eV for each Cu atom in our test against measurement. So it makes Cu₂O unstable against CuO and Cu, though the real one is stable.", "r²SCAN puts Cu's and Ag's filled d levels too high, so such a compound's gap is typically 0.8 to 1.5 eV too narrow, and can close."], "values": {"binding_energy_from_the_valence_band_top_eV": 929.34, "counted_from": "the valence band's top"}, "structure": {"cell": {"a": 3.216, "c": 11.351}, "sites": [["Cu", "2c", "1/3", "2/3", 0.25], ["Sc", "2a", 0, 0, 0], ["O", "4f", "1/3", "2/3", 0.0895]], "relaxed_in": "r²SCAN", "starting_structure": "a measured one from the Crystallography Open Database"}, "ground_state": {"method": "r²SCAN", "program": "dft", "energy_above_hull_meV_per_atom": 12, "magnetic_order": "none"}, "notes_on_the_results": {"notes": ["The same calculation in plain r²SCAN gives 935.27 eV. Part of that difference is the core's own, and alike in all of the element's crystals."]}, "run_times": {"this_property": ["HSE06 single point (8 atoms, 72 k-points): 10 s on 16 vCPUs (AMD EPYC).", "r²SCAN DFPT permittivity and Born charges with their ground state (8 atoms, 243 k-points, 400-point k-mesh for the field's response in a reduced basis): 59 s on 16 vCPUs (Intel Xeon).", "pydefect, image-charge correction: 1 s on 4 vCPUs (Intel Xeon).", "HSE06 ΔSCF core-level binding energy from a ground state and a spin-polarised core-hole run (72 atoms, 2×2×2 k-mesh): 11 min on 32 vCPUs (AMD EPYC).", "r²SCAN single point (8 atoms, 72 k-points): 2 s on 4 vCPUs (AMD EPYC).", "r²SCAN ΔSCF core-level binding energy from a ground state and a spin-polarised core-hole run (72 atoms, 2×2×2 k-mesh): 82 s on 16 vCPUs (Intel Xeon).", "Together these used 6.6 vCPU-hours."]}}